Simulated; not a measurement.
{"material": "NiP on ZnO(000-1)", "family": "contacts to zinc oxide and gallium oxide", "design": {"semiconductor": "ZnO", "face": "(000-1)", "contact": "NiP"}, "name": "NiP on ZnO(000-1)", "semiconductor": "ZnO", "semiconductor_face": "(000-1)", "contact": "NiP", "contact_structure": "relaxed from COD 1537574", "contact_space_group": "Pbca", "spin": "none, so any magnetic order is left out", "terminating_element": null, "segregated_element": null, "method": "Periodic cells of alternating semiconductor and contact, each with two interfaces and its own orientation of the contact, which takes the strain. The learned potential PET-MAD chose each cell's endings and arrangement. Our DFT code then relaxed all but the semiconductor's middle in r²SCAN (PAW, 480 eV). A barrier joins r²SCAN's Fermi level to the bulk's HSE06 band edges through the electrostatic potential in that middle, with spin–orbit coupling in the valence edge. It is the named face's, and the interface energy is the mean of that face's and the opposite one's. The interface energy is against the bulk semiconductor and the strained contact, whose strain energy is the learned potential's, at the chemical potentials given, which are in the middle of any range that is left free, and against the pure element for any added atoms. That with no reservoir has each cell at the potentials that favour it least, of those that the two crystals allow. A relaxation has settled once its forces are under 0.12 eV/Å and the next step promises under 0.03 eV, or once they are under 0.35 eV/Å and two steps have gained under 0.03 eV.", "check_against_measurements": {"summary": "This method failed its comparison with measurements on such contacts. Against published electron barriers of 28 contacts on ZnO and β-Ga₂O₃, it was 0.57 eV off (root mean square), and 0.28 eV too low on average. The difference between two contacts was 0.75 eV off, which is worse than the 0.25 eV of predicting none, as it makes barriers vary with the metal far more than measured ones do. Compounds and interface energies are unchecked. That comparison came before the search was made to favour stoichiometric faces, and a rerun of most of its cases was still worse than predicting none. The calculated gaps of ZnO and β-Ga₂O₃ are only 2.50 and 4.19 eV, against a measured 3.35 (as quoted in Allen's thesis, University of Canterbury, 2008) and 4.88 (as quoted by Mock et al., Physical Review B 96, 245205, 2017), so hole barriers are probably too low. So these values are this method's, and aren't known to be a real contact's.", "properties": {}}, "notes": ["with one cell, the barrier is that of the arrangement found, and another search could give a different one", "on this polar face the barrier is rough, as the potential's slope in the semiconductor's middle is followed in a straight line to the face", "every interface is clean and at 0 K; the search lets the outer 3 to 4 Å of each crystal mix, which for a reactive metal can take up most or all of the contact, as that may be only 11 Å thick", "the search is short and can miss the lowest arrangement, and the barriers have no image lowering or band bending", "the k-mesh is shifted to leave out the zone's centre, so states at a band's very edge aren't sampled; a negative barrier means that the Fermi level lies in the band, and its size is rough", "VASP supplied the band edges' small steps from the k-mesh to the true extrema, and the spin–orbit shift", "in choosing the cells, any more or less O than a stoichiometric face has was priced at whichever end of the semiconductor's range of chemical potentials favours it least", "the search could add or remove outer atoms, so the element that meets the contact needn't be the one that usually ends this face"], "caution": "Some of these results are doubtful; see the notes after them.", "electron_barrier_eV": -0.05, "hole_barrier_eV": 2.55, "hse06_band_gap_eV": 2.5, "interface_energy_J_per_m2": 1.25, "interface_energy_with_no_reservoir_J_per_m2": 1.39, "values_are": "means over the cells", "cells_without_a_result": 0, "barrier_standard_error_eV": 0.27, "barrier_standard_error_is": "from the 0.27 eV by which such a contact's cells usually scatter", "chemical_potentials_against_the_elements_eV": {"Zn": -1.64, "O": -1.64, "Ni": -0.47, "P": -0.47}, "cells": [{"contact_face": "(010)", "contact_strains_percent": [0.1, -6.5], "area_angstrom2": 54.5, "formula": "Ni31O54P29Zn54", "electron_barrier_eV": -0.05, "hole_barrier_eV": 2.55, "interface_energy_J_per_m2": 1.25, "rough_electron_barrier_at_the_opposite_face_eV": 0.21, "k_mesh": [6, 4, 1], "largest_force_eV_per_angstrom": 0.06, "relaxation_settled": true, "thickest_mixed_layer_angstrom": 0.0, "contact_atoms": 60, "contact_atoms_over_3.6_angstrom_from_the_semiconductors": 40, "structure_from_the_learned_potential": {"lattice_angstrom": [[4.858, 2.805, 0.0], [-4.858, 8.415, 0.0], [-3.012, 3.763, 37.423]], "species": ["P", "P", "P", "P", "Ni", "Ni", "Ni", "Ni", "Ni", "Ni", "Ni", "Ni", "P", "P", "P", "P", "Zn", "Zn", "Zn", "Zn", "Zn", "Zn", "O", "O", "O", "O", "O", "O", "Zn", "Zn", "Zn", "Zn", "Zn", "Zn", "O", "O", "O", "O", "O", "O", "Zn", "Zn", "Zn", "Zn", "Zn", "Zn", "O", "O", "O", "O", "O", "O", "Zn", "Zn", "Zn", "Zn", "Zn", "Zn", "O", "O", "O", "O", "O", "O", "Zn", "Zn", "Zn", "Zn", "Zn", "Zn", "O", "O", "O", "O", "O", "O", "Zn", "Zn", "Zn", "Zn", "Zn", "Zn", "O", "O", "O", "O", "O", "O", "Zn", "Zn", "Zn", "Zn", "Zn", "Zn", "O", "O", "O", "O", "O", "O", "Zn", "Zn", "Zn", "Zn", "Zn", "Zn", "O", "O", "O", "O", "O", "O", "Zn", "Zn", "Zn", "Zn", "Zn", "Zn", "O", "O", "O", "O", "O", "O", "P", "P", "Ni", "Ni", "Ni", "P", "Ni", "P", "P", "Ni", "Ni", "Ni", "P", "P", "P", "P", "Ni", "Ni", "Ni", "Ni", "Ni", "Ni", "Ni", "Ni", "P", "P", "P", "P", "P", "P", "P", "P", "Ni", "Ni", "Ni", "Ni", "Ni", "Ni", "Ni", "Ni", "P", "P", "P", "P"], "cartesian_positions_angstrom": [[1.374, 4.575, -14.766], [0.753, 1.369, -14.731], [-1.718, 5.624, -14.727], [-1.065, 8.809, -14.712], [0.98, 8.049, -14.578], [2.771, 6.267, -14.546], [3.439, 3.841, -14.519], [0.349, 10.464, -14.468], [-0.288, 4.687, -13.344], [1.449, 2.882, -13.33], [-0.964, 7.104, -13.312], [-2.672, 8.898, -13.228], [1.065, 6.356, -13.08], [-0.703, 2.565, -12.986], [-3.1, 6.718, -12.978], [3.511, 2.248, -12.906], [-0.107, 11.17, -10.79], [-1.645, 8.405, -10.838], [-3.219, 5.659, -10.766], [0.077, 5.66, -10.767], [-1.575, 2.814, -10.726], [1.594, 2.792, -10.743], [-3.318, 9.299, -10.188], [-1.558, 6.558, -10.118], [-0.038, 9.307, -10.113], [1.698, 6.606, -10.094], [0.034, 3.809, -10.089], [3.188, 3.753, -10.069], [-3.259, 9.334, -8.16], [-1.602, 6.555, -8.126], [-0.012, 9.341, -8.124], [1.64, 6.567, -8.103], [0.01, 3.762, -8.097], [3.226, 3.743, -8.088], [1.611, 2.782, -7.519], [-1.639, 8.424, -7.524], [-3.231, 5.635, -7.517], [-0.008, 11.213, -7.52], [0.018, 5.633, -7.505], [-1.607, 2.814, -7.504], [-3.238, 5.619, -5.526], [-1.626, 8.419, -5.533], [-1.616, 2.808, -5.514], [0.003, 5.618, -5.516], [-0.001, -0.002, -5.53], [1.617, 2.797, -5.527], [-0.005, 9.349, -4.914], [1.614, 0.933, -4.911], [1.624, 6.555, -4.911], [-1.618, 6.552, -4.912], [3.236, 3.739, -4.916], [0.006, 3.746, -4.912], [0.0, 9.35, -2.929], [1.619, 0.935, -2.929], [1.619, 6.545, -2.929], [-1.619, 6.545, -2.929], [3.239, 3.74, -2.929], [0.0, 3.74, -2.929], [-3.239, 5.61, -2.296], [-1.619, 8.415, -2.296], [-1.619, 2.805, -2.296], [0.0, 5.61, -2.296], [0.0, 0.0, -2.296], [1.619, 2.805, -2.296], [-3.239, 5.61, -0.316], [-1.619, 8.415, -0.316], [-1.619, 2.805, -0.316], [0.0, 5.61, -0.316], [0.0, 0.0, -0.316], [1.619, 2.805, -0.316], [0.0, 9.35, 0.316], [1.619, 0.935, 0.316], [1.619, 6.545, 0.316], [-1.619, 6.545, 0.316], [3.239, 3.74, 0.316], [0.0, 3.74, 0.316], [0.0, 9.35, 2.296], [1.619, 0.935, 2.296], [1.619, 6.545, 2.296], [-1.619, 6.545, 2.296], [3.239, 3.74, 2.296], [0.0, 3.74, 2.296], [-3.239, 5.61, 2.929], [-1.619, 8.415, 2.929], [-1.619, 2.805, 2.929], [0.0, 5.61, 2.929], [0.0, 0.0, 2.929], [1.619, 2.805, 2.929], [-3.24, 5.605, 4.902], [-1.617, 8.407, 4.902], [-1.625, 2.798, 4.894], [-0.001, 5.62, 4.9], [-0.004, -0.012, 4.891], [1.624, 2.803, 4.894], [-0.002, 9.348, 5.553], [1.612, 0.932, 5.53], [1.625, 6.54, 5.552], [-1.624, 6.542, 5.552], [3.243, 3.734, 5.554], [-0.0, 3.738, 5.516], [-0.012, 3.753, 7.464], [1.592, 0.911, 7.481], [3.276, 3.731, 7.512], [0.006, 9.336, 7.523], [1.637, 6.547, 7.524], [-1.656, 6.524, 7.526], [0.005, 5.599, 8.125], [-1.647, 8.428, 8.132], [1.608, 2.801, 8.111], [1.596, 8.397, 8.189], [-1.583, 2.795, 8.172], [-4.846, 8.403, 8.222], [1.654, 2.838, 10.011], [-0.046, 5.781, 10.071], [-1.607, 8.309, 10.074], [-1.616, 2.763, 10.13], [1.611, 8.395, 10.224], [-0.025, 11.102, 10.199], [-1.663, 6.527, 10.68], [1.654, 6.49, 10.695], [3.26, 3.703, 10.714], [-0.068, 9.277, 10.802], [1.567, 0.988, 10.875], [0.036, 3.793, 10.886], [0.478, 4.136, 12.467], [2.086, 1.29, 12.473], [2.539, 3.412, 12.542], [-0.779, 8.818, 12.611], [1.802, 5.863, 12.595], [0.338, 7.123, 13.515], [0.655, 2.382, 13.836], [3.235, 4.926, 13.955], [0.922, 9.253, 14.008], [-0.985, 4.202, 14.092], [-1.67, 6.746, 14.183], [-3.341, 8.528, 14.174], [-1.721, 8.455, 15.673], [0.664, 4.171, 15.634], [-2.205, 5.233, 15.646], [0.158, 1.052, 15.601], [0.423, 7.75, 15.769], [2.803, 3.556, 15.732], [-0.277, 10.125, 15.762], [2.132, 5.907, 15.734], [-1.579, 6.758, 17.138], [0.823, 2.525, 17.127], [-0.896, 4.329, 17.25], [-3.349, 8.546, 17.206], [0.52, 6.064, 17.31], [2.932, 1.889, 17.309], [1.058, 9.208, 17.4], [3.459, 5.002, 17.374], [-1.338, 7.716, 19.19], [1.058, 3.512, 19.187], [-1.925, 4.588, 19.226], [0.504, 0.397, 19.2], [1.501, 5.687, 19.324], [-0.918, 9.901, 19.302], [0.85, 8.119, 19.347], [3.264, 3.904, 19.313], [-2.706, 8.673, 20.708], [-0.291, 4.47, 20.762], [-2.062, 6.249, 20.74], [0.356, 2.042, 20.73], [0.143, 6.641, 20.868], [2.559, 2.428, 20.839], [0.7, 9.783, 20.857], [3.116, 5.556, 20.882]]}, "structure_relaxed_in_r2scan": {"lattice_angstrom": [[4.858, 2.805, 0.0], [-4.858, 8.415, 0.0], [-2.997, 3.707, 37.444]], "species": ["P", "P", "P", "P", "Ni", "Ni", "Ni", "Ni", "Ni", "Ni", "Ni", "Ni", "P", "P", "P", "P", "Zn", "Zn", "Zn", "Zn", "Zn", "Zn", "O", "O", "O", "O", "O", "O", "Zn", "Zn", "Zn", "Zn", "Zn", "Zn", "O", "O", "O", "O", "O", "O", "Zn", "Zn", "Zn", "Zn", "Zn", "Zn", "O", "O", "O", "O", "O", "O", "Zn", "Zn", "Zn", "Zn", "Zn", "Zn", "O", "O", "O", "O", "O", "O", "Zn", "Zn", "Zn", "Zn", "Zn", "Zn", "O", "O", "O", "O", "O", "O", "Zn", "Zn", "Zn", "Zn", "Zn", "Zn", "O", "O", "O", "O", "O", "O", "Zn", "Zn", "Zn", "Zn", "Zn", "Zn", "O", "O", "O", "O", "O", "O", "Zn", "Zn", "Zn", "Zn", "Zn", "Zn", "O", "O", "O", "O", "O", "O", "Zn", "Zn", "Zn", "Zn", "Zn", "Zn", "O", "O", "O", "O", "O", "O", "P", "P", "Ni", "Ni", "Ni", "P", "Ni", "P", "P", "Ni", "Ni", "Ni", "P", "P", "P", "P", "Ni", "Ni", "Ni", "Ni", "Ni", "Ni", "Ni", "Ni", "P", "P", "P", "P", "P", "P", "P", "P", "Ni", "Ni", "Ni", "Ni", "Ni", "Ni", "Ni", "Ni", "P", "P", "P", "P"], "cartesian_positions_angstrom": [[1.356, 4.58, -14.773], [0.706, 1.362, -14.714], [-1.768, 5.625, -14.724], [-1.089, 8.808, -14.701], [0.948, 8.033, -14.57], [2.748, 6.261, -14.542], [3.416, 3.835, -14.502], [0.323, 10.454, -14.447], [-0.296, 4.696, -13.362], [1.41, 2.872, -13.335], [-1.006, 7.091, -13.297], [-2.681, 8.899, -13.219], [1.035, 6.363, -13.078], [-0.741, 2.578, -12.986], [-3.126, 6.714, -12.981], [3.473, 2.251, -12.893], [-0.113, 11.159, -10.807], [-1.641, 8.39, -10.883], [-3.219, 5.655, -10.79], [0.092, 5.657, -10.802], [-1.56, 2.796, -10.733], [1.602, 2.781, -10.775], [-3.318, 9.286, -10.196], [-1.548, 6.546, -10.126], [-0.041, 9.294, -10.117], [1.715, 6.604, -10.099], [0.052, 3.805, -10.098], [3.186, 3.743, -10.059], [-3.256, 9.325, -8.192], [-1.598, 6.55, -8.155], [-0.011, 9.334, -8.146], [1.647, 6.565, -8.127], [0.017, 3.759, -8.124], [3.229, 3.737, -8.097], [1.611, 2.771, -7.514], [-1.638, 8.416, -7.52], [-3.227, 5.632, -7.512], [-0.002, 11.205, -7.515], [0.024, 5.629, -7.502], [-1.6, 2.812, -7.498], [-3.233, 5.619, -5.537], [-1.622, 8.417, -5.544], [-1.611, 2.808, -5.523], [0.008, 5.618, -5.528], [0.004, -0.004, -5.54], [1.62, 2.794, -5.537], [-0.001, 9.347, -4.906], [1.618, 0.93, -4.901], [1.629, 6.554, -4.903], [-1.613, 6.549, -4.904], [3.24, 3.737, -4.909], [0.011, 3.745, -4.904], [0.0, 9.35, -2.929], [1.619, 0.935, -2.929], [1.619, 6.545, -2.929], [-1.619, 6.545, -2.929], [3.239, 3.74, -2.929], [0.0, 3.74, -2.929], [-3.239, 5.61, -2.296], [-1.619, 8.415, -2.296], [-1.619, 2.805, -2.296], [0.0, 5.61, -2.296], [0.0, 0.0, -2.296], [1.619, 2.805, -2.296], [-3.239, 5.61, -0.316], [-1.619, 8.415, -0.316], [-1.619, 2.805, -0.316], [0.0, 5.61, -0.316], [0.0, 0.0, -0.316], [1.619, 2.805, -0.316], [0.0, 9.35, 0.316], [1.619, 0.935, 0.316], [1.619, 6.545, 0.316], [-1.619, 6.545, 0.316], [3.239, 3.74, 0.316], [0.0, 3.74, 0.316], [0.0, 9.35, 2.296], [1.619, 0.935, 2.296], [1.619, 6.545, 2.296], [-1.619, 6.545, 2.296], [3.239, 3.74, 2.296], [0.0, 3.74, 2.296], [-3.239, 5.61, 2.929], [-1.619, 8.415, 2.929], [-1.619, 2.805, 2.929], [0.0, 5.61, 2.929], [0.0, 0.0, 2.929], [1.619, 2.805, 2.929], [-3.229, 5.611, 4.911], [-1.604, 8.414, 4.911], [-1.61, 2.802, 4.9], [0.01, 5.624, 4.906], [0.002, -0.006, 4.896], [1.636, 2.816, 4.898], [0.011, 9.356, 5.545], [1.62, 0.943, 5.506], [1.639, 6.542, 5.54], [-1.61, 6.546, 5.542], [3.252, 3.741, 5.559], [0.011, 3.744, 5.518], [0.004, 3.764, 7.477], [1.6, 0.935, 7.462], [3.284, 3.741, 7.532], [0.033, 9.355, 7.533], [1.661, 6.548, 7.523], [-1.624, 6.531, 7.531], [0.032, 5.608, 8.124], [-1.637, 8.444, 8.071], [1.62, 2.808, 8.124], [1.624, 8.399, 8.149], [-1.565, 2.805, 8.175], [-4.824, 8.424, 8.205], [1.663, 2.836, 10.035], [0.005, 5.807, 10.091], [-1.628, 8.354, 10.018], [-1.59, 2.78, 10.153], [1.658, 8.395, 10.207], [0.001, 11.151, 10.206], [-1.632, 6.566, 10.606], [1.695, 6.513, 10.716], [3.27, 3.717, 10.691], [-0.029, 9.293, 10.653], [1.613, 0.988, 10.898], [0.052, 3.824, 10.878], [0.481, 4.151, 12.475], [2.181, 1.262, 12.517], [2.515, 3.394, 12.546], [-0.662, 8.783, 12.462], [1.784, 5.89, 12.68], [0.24, 7.098, 13.553], [0.681, 2.404, 13.86], [3.261, 4.894, 13.928], [0.818, 9.247, 13.982], [-1.005, 4.197, 14.07], [-1.797, 6.696, 14.096], [-3.434, 8.506, 14.168], [-1.79, 8.444, 15.662], [0.629, 4.164, 15.606], [-2.238, 5.259, 15.619], [0.12, 1.059, 15.601], [0.383, 7.786, 15.783], [2.77, 3.568, 15.756], [-0.342, 10.13, 15.771], [2.049, 5.926, 15.629], [-1.647, 6.753, 17.175], [0.746, 2.534, 17.154], [-0.941, 4.347, 17.223], [-3.4, 8.558, 17.212], [0.479, 6.088, 17.282], [2.875, 1.891, 17.307], [0.99, 9.217, 17.42], [3.358, 5.026, 17.369], [-1.363, 7.691, 19.217], [1.017, 3.493, 19.214], [-1.947, 4.602, 19.214], [0.471, 0.397, 19.197], [1.499, 5.679, 19.295], [-0.933, 9.887, 19.296], [0.815, 8.095, 19.353], [3.216, 3.876, 19.305], [-2.74, 8.64, 20.701], [-0.321, 4.433, 20.765], [-2.07, 6.227, 20.773], [0.341, 2.014, 20.748], [0.131, 6.602, 20.872], [2.538, 2.394, 20.844], [0.678, 9.752, 20.86], [3.096, 5.516, 20.885]]}}], "notes_on_the_results": {"notes": ["at electron barriers under 0.37 eV the Fermi level is inside r²SCAN's own conduction band, whose electrons may hold the barrier up", "the search could add or remove atoms at the chemical potentials given, as if from a reservoir, and the interface energy includes what that gained; had the two crystals been their only source, with pure elements left over, the same cells would give 1.39 J/m², or less if those elements reacted in turn"]}, "run_times": ["structure search with the learned potential PET-MAD, 2 runs (111 to 168 atoms): 538 to 810 s each on 16 vCPUs (AMD EPYC).", "r²SCAN relaxation in our DFT code (168 atoms): 271 s on 16 vCPUs (Intel Xeon).", "r²SCAN single point in our DFT code (168 atoms): 2,061 s on 16 vCPUs (Intel Xeon)."]}